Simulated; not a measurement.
{"formula": "HfZrGa2", "space_group": "I4_1md", "property": "plasma frequency and Fermi velocity", "method": {"name": "r²SCAN", "program": "The DFT code and BoltzTraP2 26.3.1", "known_error": "In our tests on 28 metals, its plasma frequencies missed the measured ones by 13% in the median and were mostly too high, most of all in the magnets Fe and FeSn, at 1.7 and 2.6 times the measured."}, "notes": ["BoltzTraP2 interpolated the bands from 335 irreducible k-points. The sums over the Fermi surface are at 300 K, without spin–orbit coupling. The plasma frequency is Drude's, unscreened. All electrons are taken to have one mean free path λ, which isn't calculated. Correlations that make electrons heavier are left out."], "values": {"plasma_frequency_eV": 3.39, "rms_fermi_velocity_1e5_m_per_s": 4.41, "resistivity_times_mean_free_path_1e-16_ohm_m2": 19.4, "lowest_plasma_frequency_eV": 2.32, "highest_plasma_frequency_eV": 3.81, "resistivity_times_mean_free_path_along_best_axis_1e-16_ohm_m2": 15.3, "resistivity_times_mean_free_path_along_worst_axis_1e-16_ohm_m2": 42.6}, "structure": {"cell": {"a": 3.847, "c": 20.332}, "sites": [["Hf", "4a", 0, 0, 0], ["Zr", "4a", 0, 0, 0.3948], ["Ga", "4a", 0, 0, 0.5325], ["Ga", "4a", 0, 0, 0.8622]], "relaxed_in": "r²SCAN", "starting_structure": "a calculated one from the Open Quantum Materials Database"}, "ground_state": {"method": "r²SCAN", "program": "dft", "energy_above_hull_meV_per_atom": 0, "magnetic_order": "none"}, "notes_on_the_results": {"notes": ["The plasma frequency is 3.81 eV in the ab plane and 2.32 along c, with a root mean square of 3.39. On their own k-mesh, these sums have 0.42 states per eV and atom at the Fermi level.", "The resistivity times λ is 15.3 × 10⁻¹⁶ Ω m² in the ab plane and 42.6 along c, with a harmonic mean of 19.4."]}, "run_times": {"this_property": ["r²SCAN single point with band energies, 2 runs (8 atoms, 288 k-points): 17 s (bands at 65 k-points) and 43 s (bands at 157 k-points) on 4 vCPUs.", "r²SCAN single point with band energies, 3 runs (8 atoms, 288 k-points): from 15 s (bands at 335 k-points) to 23 s (bands at 320 k-points) on 16 vCPUs, summing to 58 s.", "BoltzTraP2, band interpolation and Boltzmann transport, 3 runs (8 atoms, 6 bands): from 4 s (65 irreducible k-points) to 5 s (157 irreducible k-points) on 4 vCPUs (Intel Xeon), summing to 13 s.", "Together these used 20 vCPU-minutes."]}}